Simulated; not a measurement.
{"property": "hyperfine couplings of a paramagnetic defect, as ESR and ENDOR would see them", "host": "3C-SiC", "formula": "SiC", "defect": "B on a site of C", "symbol": "B_C", "charge": 1, "spin_S": "1", "method": "Every coupling is calculated by DFT, and not measured, in the plane-wave PAW program VASP 6.6.1 (a patched build), with the tensors as in Szász, Hornos, Marsman and Gali (Phys. Rev. B 88, 075202). Each is under its method's name: the screened hybrid HSE06; DD-PBE0, an unscreened hybrid with a share of 1/ε∞ = 0.153 of exact exchange (with ε∞ from r²SCAN in our DFT code); the meta-GGA r²SCAN; or the GGA PBEsol. With less exact exchange a trapped carrier tends to spread further. The cell has 216 sites, on r²SCAN's lattice from our DFT code, with the Γ point alone, a cutoff of 400 eV and the PAW files B, C and Si_GW. The starting structure and the spin came from an earlier search over sites, shapes and spins, in r²SCAN and HSE06 in our DFT code. HSE06 relaxed it at that spin, aiming at forces under 0.05 eV/Å. Each method was then made self-consistent at that one structure and spin, from HSE06's orbitals. The contact term includes VASP's perturbative term for the core's polarisation at B and C, which VASP finds with a GGA's potential in every method. It leaves out the frozen core's polarisation at Si. The calculation is scalar-relativistic, with no spin–orbit coupling, and so has no g shift and no orbital term. It has no vibrations either. Nuclear spins, moments and abundances are from EasySpin's table, after Stone (IAEA INDC(NDS)-0658 and 0650).", "lab_check": "For nuclei other than transition-metal guests' own, the method passed its check against 73 measured couplings of 45 centres: HSE06's median error in a coupling's size was 7%, with 65 within 30%. DD-PBE0's was 7%, r²SCAN's 10% and PBEsol's 19%. HSE06's median error in 16 measured quadrupole couplings' sizes was 8%, and 58 of 71 centres had the point group of their source's model. Signs weren't checked, and many of the measured values were read from abstracts or from others' tables. Another 8 measured centres have no finished calculation.", "known_error": "In tests in HSE06 on a few centres, the largest coupling of the atom with the most spin changed by up to 7% in a cell twice as large (5 centres, in SiC, AlN, Si₃N₄ and HfO₂), by up to 3% with a higher cutoff and finer grids (9 centres), and by under 1% when relaxed further (10). In the first two of those tests, weaker couplings changed by up to 11% and 6%. All of those were at the Γ point. For five more centres in smaller cells of InGaZnO₄, In₂O₃ and ZnO, three of them at a mean-value point, the higher cutoff and finer grids changed none by over 4%. In narrower gaps the spin reaches further, and the errors are larger: for Se⁺ in Si, in PBEsol, 512 sites on a mesh changed the nearest Si's coupling by about 20%, and a weaker one by over a factor of two. Each PAW file was tested on a few small radicals or free ions, against all-electron X2C in PySCF in the same functional, with the coupling's operator by our own code. Each isotope below has VASP's error in a for the worst test with s-like spin, and for the worst with pure p or d spin, whose a comes from polarisation alone, where there was such a test. Those errors are percentages of the all-electron HSE06 value, and a positive one lies on the side away from zero. With p or d spin, much of r²SCAN's and PBEsol's difference from HSE06 in a is this error in the core's treatment, so b and the atoms' spins compare the functionals more fairly. The field gradients weren't tested in that way. Quadrupole couplings of B, Zn, Ga, Ge and In may be somewhat off. Searching 61 defects again, with three times the random moves, found a lower state at 7 of their 183 stable charges (4%).", "definitions": "Couplings are for H = S·A·I, with the state's whole spin S, and include the sign of the isotope's magnetic moment. The isotropic part a is the contact term. The axial part b is half of the dipolar principal value of largest size, so an axial tensor has a + 2b along its axis and a − b across it. At g = 2, 28.0 MHz splits a line by 1 mT. Vzz is the electric field gradient's principal value of largest size, and η is |Vxx − Vyy|/|Vzz|. In the methods other than HSE06, b and Vzz are from the principal values whose axes lie nearest to HSE06's. An atom's spin is the net spin, in electrons, of all the space that is nearer to it than to any other atom, so a vacancy's is shared among its neighbours. The parts by angular momentum are those within its PAW sphere, which misses much of a diffuse orbital and can take in some of a neighbour's. Places are in Å from the defect's middle. They and the axes are in the Cartesian frame of the primitive cell below. A small v is a vacancy.", "notes": ["Another state, with S = 0, was relaxed too, and in HSE06 lies 0.10 eV above this one, which is too close to tell which is the ground state.", "No mesh was run in this host to show the one k-point's error. In most centres in 4H-SiC a mesh moves some shell's coupling by over a tenth in PBEsol, so some here are probably as rough."], "structure_in_HSE06": {"in_words": "One B lies on a 4-fold site of C, with 4 Si at 1.93 to 2.02 Å.", "atoms_as_element_x_y_z_spin": ["B 0.00 0.00 0.00 0.62", "Si 1.11 1.11 -1.11 0.00", "Si -1.20 1.09 1.20 0.10", "Si -1.20 -1.20 -1.09 0.10", "Si 1.09 -1.20 1.20 0.10"]}, "spin_on_all_atoms_by_element": {"HSE06": {"B": 0.62, "C": 1.0, "Si": 0.38}, "DD-PBE0": {"B": 0.57, "C": 1.05, "Si": 0.38}, "r²SCAN": {"B": 0.54, "C": 1.14, "Si": 0.32}, "PBEsol": {"B": 0.46, "C": 1.16, "Si": 0.38}}, "isotopes": {"¹¹B": {"I": "3/2", "γ/2π_MHz/T": 13.663, "Q_barn": 0.04059, "natural_abundance_percent": 80.1, "tests_on_radicals": {"with s-like spin": {"all_electron_a_in_HSE06_MHz": 375, "VASP's_error_percent": {"HSE06": 1, "r²SCAN": 2, "PBEsol": 4}}, "with pure p spin": {"all_electron_a_in_HSE06_MHz": -22.0, "VASP's_error_percent": {"HSE06": 99, "r²SCAN": -81, "PBEsol": 5}}, "VASP's_error_in_b_in_HSE06_percent": 2}}, "²⁹Si": {"I": "1/2", "γ/2π_MHz/T": -8.465, "natural_abundance_percent": 4.6832, "tests_on_radicals": {"with s-like spin": {"all_electron_a_in_HSE06_MHz": -416, "VASP's_error_percent": {"HSE06": 1, "r²SCAN": -5, "PBEsol": 2}}, "with pure p spin": {"all_electron_a_in_HSE06_MHz": -145, "VASP's_error_percent": {"HSE06": 3, "r²SCAN": -15, "PBEsol": 8}}, "VASP's_error_in_b_in_HSE06_percent": -1}}, "¹³C": {"I": "1/2", "γ/2π_MHz/T": 10.708, "natural_abundance_percent": 1.07, "tests_on_radicals": {"with s-like spin": {"all_electron_a_in_HSE06_MHz": 288, "VASP's_error_percent": {"HSE06": 1, "r²SCAN": 9, "PBEsol": 5}}, "with pure p spin": {"all_electron_a_in_HSE06_MHz": 83.2, "VASP's_error_percent": {"HSE06": 5, "r²SCAN": 40, "PBEsol": 19}}, "VASP's_error_in_b_in_HSE06_percent": 3}}}, "about_the_shells": "No symmetry was imposed on the runs. The approximate point group has those of the crystal's operations that keep the nearby atoms within 0.07 Å (0.2 Å in a flexible network, if its bonds match), and the main spins and their couplings within 15%, in HSE06 or on a mesh if one was run. Spins and tensors are averaged over it, since the supercell and its k-point often have less symmetry than the defect. Where they split like nuclei by more than that, the group found is too low. A shell is the nuclei of one element that lie about as far from the defect's middle and whose principal values match within about 5% of the largest, by symmetry or by chance. Its values are their mean, and its place, neighbours and axis are those of one of them. Only the defect's own atoms, those with the most spin and the most strongly coupled are given, and none that lies nearly as close to the defect's image in the next cell. The values are for one frozen structure, whose spin can be gathered on fewer atoms than ESR finds. A real centre that hops or tunnels between like distortions shows their average, and one on another of the host's sites may differ.", "approximate_point_group": "C3v", "shells": [{"nucleus": "¹¹B", "count": 1, "role": "the defect's own and the one with the most spin in HSE06", "place_Å": "0.00 0.00 0.00", "neighbours": "4 Si at 1.93 to 2.02 Å", "spin_on_each_atom": {"HSE06": 0.621, "DD-PBE0": 0.572, "r²SCAN": 0.542, "PBEsol": 0.456}, "spin_in_its_sphere_in_HSE06": {"s": 0.017, "p": 0.357}, "isotropic_a_MHz": {"DD-PBE0": 5.4, "r²SCAN": 25.9}, "core's_part_of_a_in_HSE06_MHz": -29.6, "axial_b_MHz": {"HSE06": -11.3, "DD-PBE0": -10.4, "r²SCAN": -10.0, "PBEsol": -7.95}, "principal_values_in_HSE06_MHz": [-17.4, 16.5, 16.5], "axis_of_b_in_HSE06": "0.58 0.58 -0.58", "quadrupole_coupling_eQVzz/h_MHz": {"HSE06": -2.18, "DD-PBE0": -2.01, "r²SCAN": -1.87, "PBEsol": -1.59}, "η_in_HSE06": 0.0}, {"nucleus": "²⁹Si", "count": 1, "place_Å": "1.11 1.11 -1.11", "from_the_nearest_atom_with_the_most_spin_Å": 1.93, "neighbours": "3 C at 1.89 Å and 1 B at 1.93 Å", "spin_on_each_atom": {"HSE06": 0.001, "DD-PBE0": 0.003, "r²SCAN": -0.002, "PBEsol": 0.009}, "spin_in_its_sphere_in_HSE06": {"s": -0.004, "p": -0.011, "d": 0.012}, "isotropic_a_MHz": {"DD-PBE0": 17.4, "r²SCAN": 19.2}, "axial_b_MHz": {"HSE06": 0.55, "DD-PBE0": 0.51, "r²SCAN": 0.71, "PBEsol": 0.45}, "principal_values_in_HSE06_MHz": [20.8, 19.1, 19.1], "axis_of_b_in_HSE06": "0.58 0.58 -0.58"}, {"nucleus": "²⁹Si", "count": 3, "place_Å": "-1.20 1.09 1.20", "from_the_nearest_atom_with_the_most_spin_Å": 2.02, "neighbours": "3 C at 1.86 to 1.88 Å and 1 B at 2.02 Å", "spin_on_each_atom": {"HSE06": 0.095, "DD-PBE0": 0.089, "r²SCAN": 0.078, "PBEsol": 0.077}, "spin_in_its_sphere_in_HSE06": {"p": 0.05, "d": 0.02}, "isotropic_a_MHz": {"DD-PBE0": 2.53, "r²SCAN": 0.74}, "axial_b_MHz": {"HSE06": -10.1, "DD-PBE0": -9.19, "r²SCAN": -8.23, "PBEsol": -7.17}, "principal_values_in_HSE06_MHz": [-15.7, 14.8, 14.3], "axis_of_b_in_HSE06": "-0.56 0.61 0.56"}, {"nucleus": "¹³C", "count": 6, "place_Å": "-0.03 2.15 2.22", "from_the_nearest_atom_with_the_most_spin_Å": 3.09, "neighbours": "4 Si at 1.88 to 1.90 Å", "spin_on_each_atom": {"HSE06": 0.081, "DD-PBE0": 0.079, "r²SCAN": 0.079, "PBEsol": 0.072}, "spin_in_its_sphere_in_HSE06": {"s": 0.003, "p": 0.049}, "isotropic_a_MHz": {"DD-PBE0": 5.22, "r²SCAN": 8.58}, "core's_part_of_a_in_HSE06_MHz": -5.04, "axial_b_MHz": {"HSE06": 4.04, "DD-PBE0": 3.87, "r²SCAN": 3.83, "PBEsol": 3.26}, "principal_values_in_HSE06_MHz": [14.2, 2.73, 1.35], "axis_of_b_in_HSE06": "0.03 0.71 0.70"}, {"nucleus": "¹³C", "count": 3, "place_Å": "2.18 2.17 0.03", "from_the_nearest_atom_with_the_most_spin_Å": 3.08, "neighbours": "4 Si at 1.87 to 1.89 Å", "spin_on_each_atom": {"HSE06": 0.028, "DD-PBE0": 0.029, "r²SCAN": 0.03, "PBEsol": 0.03}, "spin_in_its_sphere_in_HSE06": {"s": 0.001, "p": 0.017}, "isotropic_a_MHz": {"DD-PBE0": 1.1, "r²SCAN": 2.42}, "core's_part_of_a_in_HSE06_MHz": -1.81, "axial_b_MHz": {"HSE06": 1.63, "DD-PBE0": 1.65, "r²SCAN": 1.68, "PBEsol": 1.55}, "principal_values_in_HSE06_MHz": [4.56, -0.42, -0.27], "axis_of_b_in_HSE06": "0.60 0.60 0.53"}, {"nucleus": "¹³C", "count": 3, "place_Å": "-2.24 -0.05 2.24", "from_the_nearest_atom_with_the_most_spin_Å": 3.17, "neighbours": "4 Si at 1.86 to 1.89 Å", "spin_on_each_atom": {"HSE06": 0.028, "DD-PBE0": 0.029, "r²SCAN": 0.029, "PBEsol": 0.029}, "spin_in_its_sphere_in_HSE06": {"s": 0.001, "p": 0.017}, "isotropic_a_MHz": {"DD-PBE0": 0.71, "r²SCAN": 2.1}, "core's_part_of_a_in_HSE06_MHz": -1.83, "axial_b_MHz": {"HSE06": 1.8, "DD-PBE0": 1.79, "r²SCAN": 1.79, "PBEsol": 1.63}, "principal_values_in_HSE06_MHz": [4.43, -1.02, -0.93], "axis_of_b_in_HSE06": "-0.64 0.44 0.64"}, {"nucleus": "²⁹Si", "count": 3, "place_Å": "1.05 -3.32 -1.05", "from_the_nearest_atom_with_the_most_spin_Å": 3.64, "neighbours": "4 C at 1.88 to 1.89 Å", "spin_on_each_atom": {"HSE06": -0.001, "DD-PBE0": -0.001, "r²SCAN": -0.001, "PBEsol": 0.001}, "spin_in_its_sphere_in_HSE06": {"s": -0.001, "p": -0.002, "d": 0.002}, "isotropic_a_MHz": {"DD-PBE0": 3.6, "r²SCAN": 4.22}, "axial_b_MHz": {"HSE06": -0.14, "DD-PBE0": -0.12, "r²SCAN": -0.14, "PBEsol": -0.09}, "principal_values_in_HSE06_MHz": [4.02, 3.63], "axis_of_b_in_HSE06": "-0.37 0.85 0.37"}, {"nucleus": "¹³C", "count": 6, "place_Å": "4.32 -4.40 0.04", "from_the_nearest_atom_with_the_most_spin_Å": 6.16, "neighbours": "4 Si at 1.88 to 1.89 Å", "spin_on_each_atom": {"HSE06": 0.018, "DD-PBE0": 0.019, "r²SCAN": 0.02, "PBEsol": 0.02}, "spin_in_its_sphere_in_HSE06": {"s": 0.001, "p": 0.011}, "isotropic_a_MHz": {"r²SCAN": 2.18}, "core's_part_of_a_in_HSE06_MHz": -1.17, "axial_b_MHz": {"HSE06": 1.09, "DD-PBE0": 1.12, "r²SCAN": 1.19, "PBEsol": 1.11}, "principal_values_in_HSE06_MHz": [3.64, 0.39, 0.35], "axis_of_b_in_HSE06": "0.71 -0.70 -0.08"}], "zero_field_splitting": {"about": "It's for H = D(Sz² − S(S+1)/3) + E(Sx² − Sy²), and has only the electrons' magnetic dipole interaction, in one spin-polarised determinant. That leaves out spin–orbit coupling, which matters beside heavier atoms, or where two spins share one atom or a diatomic. It isn't corrected for spin contamination, which can change it by tens of per cent. A D or an E under about 150 MHz can be wholly the supercell's, and where E is near D/3, D's sign means little. Unless symmetry makes it zero, a small E beside a large D is rough, and is given only as a bound. It missed its check against 8 measured centres in diamond, SiC and h-BN: HSE06's median error in D's size was 42%, with 6 too large, and PBEsol's was 23%.", "D_MHz": {"HSE06": 3476, "DD-PBE0": 2997, "r²SCAN": 2763, "PBEsol": 2011}, "size_of_E_MHz": {"HSE06": 0, "DD-PBE0": 0, "r²SCAN": 0, "PBEsol": 0}, "axis_in_HSE06": "-0.58 -0.58 0.58"}, "agreement_between_methods": {"about": "Each is against HSE06. The overlap is 1 − Σ|s − s′|/Σ(|s| + |s′|) over all atoms, and is 1 where their spins are the same. The counts and the mean are over the shells above that have a principal value of 5 MHz or more in HSE06, and the mean is of the changes' sizes, in the principal value whose axis lies nearest to that of HSE06's largest.", "DD-PBE0": {"overlap_of_the_atoms'_spins": 0.96, "shells_with_the_same_sign_of_a": "4 of 4", "same_strongest_shell": true, "mean_change_in_the_largest_principal_value_percent": 8}, "r²SCAN": {"overlap_of_the_atoms'_spins": 0.92, "shells_with_the_same_sign_of_a": "4 of 4", "same_strongest_shell": false, "mean_change_in_the_largest_principal_value_percent": 37}, "PBEsol": {"overlap_of_the_atoms'_spins": 0.86, "shells_with_the_same_sign_of_a": "3 of 4", "same_strongest_shell": false, "mean_change_in_the_largest_principal_value_percent": 33}}, "host_crystal": {"space_group": "F-43m", "primitive_cell_Å": ["2.1783 -2.1783 0.0000", "-2.1783 0.0000 -2.1783", "2.1783 2.1783 0.0000"], "supercell_matrix": [[-3, 0, 3], [-3, 0, -3], [-3, -6, -3]], "nearest_image_Å": 13.1}, "run_times": ["a rough start in PBEsol or PBEsol+U, an HSE06 relaxation, and the couplings in HSE06 and then in the three other methods, in VASP (216 atoms): 4,863 s on 16 vCPUs (AMD EPYC).", "a rough start in PBEsol or PBEsol+U and an HSE06 relaxation of the other state, in VASP (216 atoms): 3,642 s on 16 vCPUs (AMD EPYC)."]}